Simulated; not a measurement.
{"formula": "CuInTe2", "space_group": "Pmn2_1", "property": "lattice thermal conductivity", "of": {"temperature_K": 600}, "method": {"name": "the phonons' Boltzmann equation with three-phonon, four-phonon and isotope scattering but none by electrons, and wave-like tunnelling between branches, on forces from r²SCAN+rVV10", "program": "The DFT code, phono3py 4.13 and FourPhonon 1.3, with our own scripts for the force constants", "known_error": "In our tests near 300 K, some in PBEsol, crystals that were too anharmonic for this method or had imaginary modes came out at 0.3 to 4 times the measured value."}, "notes": ["The crystal is taken as perfectly ordered, and any mixing of its elements on one kind of site, as in a solid solution, would usually lower the conductivity, and greatly if their masses differ widely.", "An element's sites are numbered in the order in which the structure lists them.", "The supercells' electrons are smeared by 0.2 eV, which weakens any anomaly that comes from the Fermi surface.", "Wavevectors q are in the reciprocal axes of the conventional cell.", "The values leave out spin–orbit coupling.", "The remaining notes are on the crystal's structure and ground state.", "r²SCAN+rVV10 puts Cu's and Ag's filled d levels too high, so such a compound's gap is typically 0.6 to 1.1 eV too narrow, and can close."], "caution": "Some of these results are doubtful; see the notes after them.", "structure": {"cell": {"a": 4.399, "b": 8.812, "c": 6.174}, "sites": [["Cu", "2a", 0, 0.1095, 0], ["In", "2a", 0, 0.6461, 0.0336], ["Te", "2a", 0, 0.3549, 0.2373], ["Te", "2a", 0, 0.9, 0.2892]], "relaxed_in": "r²SCAN+rVV10", "starting_structure": "a calculated one from the Alexandria database"}, "values": {"conductivity_W_per_m_K": null}, "ground_state": {"method": "r²SCAN+rVV10", "program": "dft", "energy_above_hull_meV_per_atom": 49, "magnetic_order": "none"}, "notes_on_the_results": {"notes": ["The conductivity isn't settled, since in displacements as large as thermal motion's at 600 K the cubic forces are 32.9% of the harmonic ones, and we trust force constants of the lattice at rest only up to 30%. Its phonons' widths are on average 5.4% of their frequencies. The fitted force constants give no imaginary phonon.", "The solution itself came to 2.30 W/(m K), as a mean over directions. That and the figures below may be far off, and count as no values. In our tests, crystals that were too anharmonic mostly came out at 0.4 to 0.9 times their measured conductivities, but CuI at 4 times. The force constants were fitted to the forces in 178 randomly displaced supercells, without the long-range forces of Born charges, which need a gap.", "By direction, the solution came to 2.58 W/(m K) along a, 2.14 along b and 2.19 along c.", "In r²SCAN+rVV10 the crystal has no gap, or one of under 0.1 eV. Heat that electrons carry, which is most of a good metal's, is left out, and so is their scattering of phonons. In our test, InAs, InSb and black phosphorus, whose calculated gaps are under 0.1 eV, came within 13% of their measured conductivities. Cu, TiC and θ-TaN came within 15% of the lattice's part in published calculations that have that scattering, but W was 4 times as high. Al was about 2 to 3.5 times as high as published even without it. TiN, HfN, TaC and NbC, which were checked for their high values, were 4 to 9 times as high as published lattice parts.", "The heat capacity is 1.37 MJ/(m³ K). In displacements as large as classical thermal motion's, the cubic forces are 33% of the harmonic ones. The strongest bonds set that figure, which says little of a loosely held atom. Over all the modes, most of which carry little heat, the phonons' widths are on average 5.4% of their frequencies, and would be 2.7% without four-phonon scattering. Four-phonon collisions make 27% of the scattering of those that carry the heat.", "Half of the heat is carried by phonons below 26 cm⁻¹, and nine tenths below 64, in a spectrum that reaches 192. Half is carried by free paths of over 51 nm, in modes that hold 0.80% of the heat capacity. Half is carried by phonons that are faster than 1.7 km/s, and half by those that live longer than 28 ps. These medians follow whichever modes still carry the heat, so more scattering can raise them.", "By frequency, in steps of 10 cm⁻¹ from zero, the shares of the heat are 5, 28, 25, 16, 8, 7, 4, 3 and 2%, with 3% above 90. By branch, counted from the lowest at each wavevector, the first 6 carry 30, 27, 17, 4, 3 and 3%, and the other 18 together 17%.", "These are the 8 modes with the largest shares of the heat on this mesh of 1,155 wavevectors, each with its number of equivalent wavevectors, its frequency, speed and lifetime, and their joint share: branch 2 at q = (1/15, 0, 0), ×2, 10 cm⁻¹, 2.0 km/s, 240 ps, 2.5%; branch 3 at q = (0, 0, 1/11), ×2, 16 cm⁻¹, 3.2 km/s, 91 ps, 2.3%; branch 1 at q = (1/15, 1/7, 1/11), ×8, 13 cm⁻¹, 1.7 km/s, 100 ps, 2.2%; branch 3 at q = (1/15, 0, 1/11), ×4, 26 cm⁻¹, 3.6 km/s, 37 ps, 2.0%; branch 1 at q = (0, 0, 1/11), ×2, 10 cm⁻¹, 2.0 km/s, 220 ps, 2.0%; branch 3 at q = (1/15, 0, 0), ×2, 18 cm⁻¹, 3.6 km/s, 58 ps, 1.9%; branch 1 at q = (1/15, 0, 0), ×2, 7 cm⁻¹, 1.4 km/s, 360 ps, 1.7%; branch 2 at q = (0, 1/7, 1/11), ×4, 12 cm⁻¹, 1.7 km/s, 140 ps, 1.6%. The modes nearest Γ also stand for the longer waves that the mesh misses, so their shares, and those of the lowest frequencies, depend on the mesh. The four-phonon rates are sampled at random, so the lifetime and share of a mode that is scattered mostly that way can be far off.", "It would be 40% higher without four-phonon scattering, the same with one isotope of each element, and 1% lower by relaxation times, which treat every collision as resisting the flow. Tunnelling between modes gives 5% of it, or 0.11 W/(m K), which is left out of the shares of the heat above. Our own correction for the longest sound waves, which phono3py's mesh samples poorly, gives 13% of the conductivity. In grains of 100 nm, whose walls scatter every phonon, it is 1.46 W/(m K), or 63% as much. That includes 0.11 W/(m K) of tunnelling, which was calculated again with the walls' scattering added to the modes' widths. Of the heat in those grains, tunnelling aside, half is carried below 35 cm⁻¹ and nine tenths below 76, and the lowest three branches carry 60%. With tunnelling, the conductivity within such a grain is 1.66 W/(m K) along a, 1.40 along b and 1.33 along c. Tunnelling isn't calculated again for the mean values without four-phonon scattering and with one isotope of each element, but is held at 0.11 W/(m K).", "By the fitted force constants, the lowest optical mode at Γ is 39 cm⁻¹, moving the atoms mostly along a, with 55% of its kinetic energy on Te (35% on Te2 and 20% on Te1), 25% on In and 21% on Cu; and the lowest mode of the waves that double the cell, at q = (0, 1/2, 0), is 24 cm⁻¹, moving the atoms mostly along a, with 62% of its kinetic energy on Te (52% on Te2) and 28% on Cu. Under 40 cm⁻¹ the fit can be off by tens of cm⁻¹, and can hide a weak instability. A mode can be low because its atoms are heavy, so these shares needn't show which atom is held most loosely.", "At 600 K its phonons are strongly damped. Heat then also shifts their frequencies, which is left out, and can change the value by a third or more.", "A separate calculation of its harmonic spectrum, by frozen waves, found no imaginary mode at its own wavevectors.", "The remaining notes are on the crystal's structure and ground state.", "The crystal lies 49 meV per atom above another structure of this formula, a measured one (COD 1542207) in space group I-42d."]}, "run_times": {"this_property": ["Drawing of randomly displaced supercells: 1 s on 4 vCPUs (AMD EPYC).", "r²SCAN+rVV10 single point, 182 runs: from 11 s (32 atoms, 18 k-points) to 71 s (40 atoms, 48 k-points) on 16 vCPUs, summing to 76 min.", "phono3py and FourPhonon, phonon Boltzmann transport with three-phonon scattering and randomly sampled four-phonon processes, after a fit of force constants to given forces (8 atoms, 1,155 three-phonon q-points): 2.7 min on 16 vCPUs (AMD EPYC).", "Together these used 21 vCPU-hours."]}}